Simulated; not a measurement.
{"formula": "In3Te2Se", "space_group": "I4/mmm", "property": "Bader charges", "method": {"name": "r²SCAN+rVV10, with Bader's analysis of the density", "program": "our DFT code", "known_error": "In our tests on over 100 crystals, our DFT code's and VASP's mean charges of an element differed by 0.01 e in the median, and by about 0.3 e at most, in perchlorates, where our DFT code's match a calculation with all the electrons."}, "notes": ["Sites are numbered by element in the order of the structure's list, and are given only where an element's atoms differ by 0.05 e or more.", "A Bader charge is not an oxidation state: in a salt it's usually smaller, and in an alloy it also counts how the atoms share the space.", "Our own script averages the atoms' charges, and gives any maximum of the density on a bond between two like atoms of a non-metal or metalloid to those atoms.", "Electrons between the atoms, as in an electride, count as an atom's unless the density has a maximum there.", "The values leave out spin–orbit coupling."], "values": {"mean_charges_e": {"In": 0.74, "Te": -0.65, "Se": -0.92}, "charges_of_unlike_sites_e": {"In1": 0.78, "In2": 0.71}, "mean_basin_volumes_Å3": {"In": 22.3, "Te": 35.4, "Se": 30.8}}, "structure": {"cell": {"a": 4.292, "c": 18.31}, "sites": [["In", "2a", 0, 0, 0], ["In", "4e", 0, 0, 0.3425], ["Te", "4e", 0, 0, 0.1672], ["Se", "2b", 0, 0, 0.5]], "relaxed_in": "r²SCAN+rVV10", "starting_structure": "a calculated one from the Alexandria database"}, "ground_state": {"method": "r²SCAN+rVV10", "program": "our DFT code", "energy_above_hull_meV_per_atom": 76, "magnetic_order": "none"}, "notes_on_the_results": {"notes": ["The remaining notes are on the crystal's structure and ground state.", "The crystal's relaxation began in space group Cmcm with 12 atoms in the primitive cell, and ended within 0.03 Å of the higher symmetry of space group I4/mmm."]}, "run_times": {"this_property": ["Our DFT code, r²SCAN+rVV10 single point with Bader charges (6 atoms, 512 k-points): 19 s on 4 vCPUs (AMD EPYC)."]}}